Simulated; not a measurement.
{"formula": "Ga3Al2P3S3", "space_group": "Pmm2", "property": "point defect", "of": {"defect": "Si on Ga's site", "site": ["Ga", "1a", 0, 0, 0]}, "method": {"name": "HSE06 supercell at one k-point, with the atoms held where r²SCAN left them after a search in PBEsol, and corrected for its size", "program": "VASP 6.6.1, with our DFT code for the band gap and the permittivities, our DFT code for the step to the valence-band top, and pydefect 0.10.1 for the correction", "known_error": "Twenty donors' levels were 0.13 eV from measured ones on average, but the eight deeper than 0.1 eV were 0.3 off and the worst 1.2. Any check of this hybrid's levels against measurement, here or in the notes, used r²SCAN's step from the supercell's highest filled level to the valence-band top. None was repeated with the hybrid's own step, which is used here. That step is calculated in our DFT code, and is taken to be the same in VASP."}, "notes": ["Only the nearest neighbours are listed, so longer bonds may be left out.", "The remaining notes are on the crystal's structure and ground state.", "The gap in r²SCAN is typically 20 to 30% too narrow, by our tests."], "caution": "Some of these results are doubtful; see the notes after them.", "values": {"host_band_gap_eV": 2.67, "stable_charges": [1, 0, -1], "transition_levels": [{"charges": "+1/0", "above_valence_band_eV": null, "below_conduction_band_eV": null}, {"charges": "0/-1", "above_valence_band_eV": null, "below_conduction_band_eV": null}]}, "structure": {"cell": {"a": 3.784, "b": 11.364, "c": 5.423}, "sites": [["Ga", "1a", 0, 0, 0], ["Ga", "2h", 0.5, 0.1678, 0.492], ["Al", "2g", 0, 0.344, 0.9824], ["P", "1c", 0.5, 0, 0.7445], ["P", "2g", 0, 0.1737, 0.2393], ["S", "1b", 0, 0.5, 0.2175], ["S", "2h", 0.5, 0.3362, 0.7348]], "relaxed_in": "r²SCAN", "starting_structure": "a calculated one, made by putting other elements into a structure from the Materials Project or the Crystallography Open Database and relaxing it with the learned potential PET-OMat"}, "ground_state": {"method": "r²SCAN", "program": "our DFT code", "energy_above_hull_meV_per_atom": 37, "magnetic_order": "none"}, "notes_on_the_results": {"notes": ["Charges from +1 to −1 were calculated, in a supercell of 66 atoms whose images lie 10.8 Å apart. There, at one mean-value k-point, away from Γ, VASP relaxed 13 defect structures with PBEsol, and then, with r²SCAN, the best at each charge that the defect held. A relaxation stops, often at its first step in the second functional, once it is predicted to gain under 4 meV more in the first or 8 meV in the second, and that gain is counted. One that runs out of steps may have up to 50 meV left. The size correction (after Kumagai and Oba) uses a static permittivity of 8.6 to 10.1 by axis. Of two sites it is on the one that is lowest at a charge of +1, by 0.03 eV in PBEsol. Its other charges were started only there, and on another site its levels may differ.", "VASP then ran HSE06 on three of the defect's structures and on the perfect cell, with the atoms held. Those are the states that were stable in r²SCAN or might become so, and the hybrid hasn't tested any other charge. The valence-band top is the perfect cell's highest level, moved by HSE06's own step from its k-point to the true top, and the gap of 2.7 eV is HSE06's by our DFT code. The step from the perfect cell's highest filled level to the valence-band top is 0.23 eV, by two HSE06 runs in our DFT code on r²SCAN's structures: the perfect supercell at its one k-point, and the crystal's own cell on a k-mesh. Having only one k-point shifts that level, usually downwards through the exact exchange, and counting the step from it cancels that error.", "A carrier is widely spread in the hybrid. In so small a cell its exchange with itself and the size correction then make its level too deep, so that isn't settled.", "As the Fermi level rises through the gap, the defect's charge goes from +1 to 0, then −1. (+1/0) isn't settled, and came out 2.49 eV above the valence-band top and 0.18 eV below the conduction-band bottom. (0/−1) isn't settled, and came out 2.50 eV above the valence-band top and 0.18 eV below the conduction-band bottom.", "Counting from the valence-band top, the study from r²SCAN's energies, in the same gap, has (+1/−1) at 2.50 eV.", "At a charge of +1, it has 4 P at 2.27 Å, where Ga had 4 P at 2.35 Å. At a charge of 0, with one unpaired electron and 30% of the atoms' spin on one Si and one P, it has 4 P at 2.28 to 2.32 Å, where Ga had 4 P at 2.35 Å. At a charge of −1, it has 3 P at 2.28 Å, where Ga had 4 P at 2.35 Å (of which 1 P is now 3.30 Å away), and lies 1.2 Å off the site.", "At a charge of 0 a carrier has a wide orbital, which in so small a cell gains up to 0.09 eV too much by exchange with itself, so it may be bound that much less.", "HSE06 often makes so wide a gap too narrow, by a few tenths of an eV or, in the widest, by over 2 eV, so levels may lie further from one edge or both than is given, and one just inside the true gap may be missed."]}, "run_times": {"this_property": ["Our DFT code, r²SCAN single point (11 atoms, 40 k-points): 10 s on 4 vCPUs (Intel Xeon).", "Our DFT code, HSE06 single point with band energies (11 atoms, 36 k-points, bands at 4 k-points): 73 s on 16 vCPUs (Intel Xeon).", "Our DFT code, r²SCAN single point with band energies (11 atoms, 96 k-points, bands at 4 k-points): 18 s on 4 vCPUs (Intel Xeon).", "Our DFT code, r²SCAN DFPT Γ-point phonons, permittivity and Born charges with their ground state (11 atoms, 64 k-points, further k-points of its own for the field's response): 59 s on 16 vCPUs (Intel Xeon).", "pydefect, finite-size charge corrections, 17 runs: 2 to 6 s each on 4 vCPUs (AMD EPYC), summing to 48 s.", "Our DFT code, HSE06 single point of the perfect supercell for the step to the valence-band top (66 atoms, 1 k-point): 19 s on 16 vCPUs (Intel Xeon).", "Our DFT code, HSE06 single point with band edges for the step to the valence-band top (11 atoms, 105 k-points): 18 s on 16 vCPUs (Intel Xeon).", "Its runs, timed or not, include those on the perfect crystal, and the semilocal search for the defect's structures."]}}